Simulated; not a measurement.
{"formula": "ZrFeAl3", "space_group": "Pnma", "property": "altermagnetism and spin splitting", "method": {"name": "r²SCAN", "program": "dft", "known_error": "Its classing of a given order agreed with a second analysis for all 137 antiferromagnets in our tests, so it is as sure as the calculated order and structure."}, "notes": ["The remaining notes are on the crystal's structure and ground state.", "r²SCAN puts the magnetic metals Cr, Fe and Co too low in energy beside many of their compounds, so one that has been made can seem unstable, most of all where that element is among its competing phases.", "r²SCAN can give a metal moments that are too large, or that the real one lacks, and can choose the wrong order."], "values": {"is_altermagnet": false, "largest_spin_moment_within_a_sphere_μB": 1.82, "best_other_order_less_best_altermagnet_meV_per_magnetic_atom": -61}, "structure": {"cell": {"a": 8.164, "b": 3.893, "c": 10.323}, "sites": [["Zr", "4c", 0.2027, 0.25, 0.0129], ["Fe", "4c", 0.1319, 0.25, 0.3605], ["Al", "4c", 0.0452, 0.25, 0.5856], ["Al", "4c", 0.3362, 0.25, 0.7204], ["Al", "4c", 0.4095, 0.25, 0.2936]], "relaxed_in": "r²SCAN", "starting_structure": "a guess, made by putting other elements into a known structure and scaling its cell"}, "ground_state": {"method": "r²SCAN", "program": "dft", "energy_above_hull_meV_per_atom": 144, "magnetic_order": "antiferromagnetic"}, "notes_on_the_results": {"notes": ["In the calculated order, spins are opposed in all of the Fe–Fe pairs at 3.89 Å and in half at 4.09 Å. The real crystal's pattern can be another.", "It isn't an altermagnet, since a translation takes one spin's atoms to the other's, which makes the two spins' bands the same at every k-point. Of the orders that were searched, the best altermagnet lies 61 meV per Fe higher. That compares the best order of each sort on the structure and k-points of the search's rougher runs, and so leaves out what each gains by relaxing."]}}